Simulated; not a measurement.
{"formula": "MgPd5Pt6", "space_group": "Immm", "property": "optical response and colour of a metal", "method": {"name": "r²SCAN", "program": "dft", "known_error": "In our tests on 21 metals, its reflectance near 633 nm missed the measured one by 4 percentage points in the median, but by 19 to 28 in copper, TiN and AuAl₂, and in an earlier test by 38 in VN."}, "notes": ["The spectrum is that of independent particles, without local fields or spin–orbit coupling. The free electrons' damping isn't calculated, but taken as 0.1 eV. The transitions between bands are smeared by 0.1 eV, and their lifetimes, which would smooth peaks and dips, are left out.", "A reflectance is a flat surface's at normal incidence, and the colour is that of its mirror reflection in daylight. They and ε are means over polarisations. The film is free-standing and has that mean ε, and the sunlight is AM1.5G. The sphere is far smaller than the wavelength, and a value for a range is a mean over photon energy.", "The lowest plasmon is taken as the first energy at which ε₁ rises through zero with an ε₂ under 2, or under 5 if that zero is sharp."], "structure": {"cell": {"a": 3.897, "b": 7.937, "c": 11.71}, "sites": [["Mg", "2a", 0, 0, 0], ["Pd", "2d", 0.5, 0, 0.5], ["Pd", "4i", 0, 0, 0.3336], ["Pd", "4j", 0.5, 0, 0.1627], ["Pt", "4h", 0, 0.2502, 0.5], ["Pt", "8l", 0, 0.2498, 0.1663]], "relaxed_in": "r²SCAN", "starting_structure": "a calculated one from the Alexandria database"}, "values": {"unscreened_plasma_energy_of_free_electrons_eV": 4.59, "least_unscreened_plasma_energy_over_polarisations_eV": 4.19, "polarisation_of_plasmon_and_onset": "along a", "lowest_plasmon_eV": null, "interband_onset_eV": null, "reflectance_percent": {"450 nm": 67, "550 nm": 72, "633 nm": 75, "650 nm": 75}, "permittivity_at_633_nm": {"ε1": -20, "ε2": 21}, "interband_ε2": {"0.5 eV": 142, "0.75 eV": 79, "1 eV": 57, "1.25 eV": 43, "1.5 eV": 33, "2 eV": 20, "3 eV": 11, "5 eV": 4.3}, "plasmonic_quality_−ε1/ε2_at_633_nm": 0.94, "colour_CIELAB": {"L*": 88, "a*": 0, "b*": 4, "C*": 4}, "sunlight_absorbed_by_an_opaque_piece_percent": 24, "daylight_through_a_10_nm_film_percent": 20, "width_of_hyperbolic_range_eV": 0.0, "absorption_of_a_small_sphere_in_water_um2_per_um3": {"400 to 700 nm": 13, "700 to 1350 nm": 2.5}, "mean_interband_ε2_from_800_to_2500_nm": 63}, "ground_state": {"method": "r²SCAN", "program": "dft", "energy_above_hull_meV_per_atom": 22, "magnetic_order": "none"}, "notes_on_the_results": {"notes": ["The free electrons' plasma energy is 4.59 eV (5.0 along a, 4.2 along b and 4.6 along c). The plasmon is given for light polarised along a, where the crystal conducts best. That polarisation's ε₁ first rises through zero at 7.45 eV, but with an ε₂ of 2.9 that is too damped to count as a plasmon. With such a loss a zero counts only if its width is under a fifth of its energy, and this one's width is 7.28 eV. That polarisation has no plasmon up to 24 eV.", "For light polarised along a, the ε₂ of the transitions between bands is already over 1 at 0.3 eV, the lowest energy that is looked at, so no onset is given.", "At 633 nm, depending on the polarisation, it reflects 77% along a, 72% along b and 76% along c, a contrast of 5 points.", "The absorption of a small sphere of it in water has no strong, clear peak between 0.5 and 5 eV, but rises to 119 μm² per μm³ by 5 eV. The sphere's plasmon needs ε₁ near −3.5 and a small ε₂.", "From 6.90 eV to 7.62 eV, ε₁ is negative for one polarisation and positive for another. But to count as hyperbolic it has to be larger in size than ε₂ in both, and no such range is 0.05 eV wide. Within that stretch it comes nearest at 7.46 eV, where ε is 0.01 + 2.9i along a, 0.19 + 3.0i along b and −0.18 + 2.8i along c."]}, "run_times": {"this_property": ["r²SCAN single point with independent-particle optics (12 atoms, 324 k-points, 162-point k-mesh for the optics, 218 bands, k·p interpolation between the k-points): 3.5 min on 4 vCPUs (AMD EPYC)."]}}